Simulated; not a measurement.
{"material": "amorphous Hf₅₇Al₄₃ oxynitride with 18% N", "nominal_atomic_percent": {"Al": 16.3, "Hf": 21.61, "N": 11.18, "O": 50.91}, "how_its_cells_were_made": "The learned potential PET-MAD-S 1.6 cooled 6 melts of about 100 atoms (starting temperature 4300 to 4500 K) at 94 to 99 K/ps, with its pressure corrected to DFT's, to 45% of their starting temperature, and then to 300 K in a few ps. VASP, in r²SCAN+rVV10 without spin, then relaxed each glass's atoms and volume at 0 K. Springs kept the hot anions from pairing. So fast a quench leaves more disorder than a real glass has, and the composition may really crystallise or unmix.", "cells": 6, "density": {"method": "The volume that VASP's r²SCAN+rVV10 gave after the learned potential's quench.", "known_error": "It was 4% from the measured density (root mean square) in 45 oxide glasses and dense films.", "g_per_cm3": 7.36}, "thermal_conductivity": {"method": "Calculated by the harmonic theory of Allen and Feldman, in r²SCAN+rVV10 without spin, by our plane-wave PAW DFT code. That relaxed each cell's atoms again at its volume, to 0.003 eV/Å, and found its force constants by perturbation theory, at 500 eV and Γ. They were interpolated to 4×4×4 wavevectors, with the long-ranged forces of the Born charges. A mode's diffusivity sums its couplings to the others by the heat flux, and we gave that sum's delta function a Gaussian's standard deviation of 1.3 meV, which is four spacings of the lower half of the modes. The modes have Bose–Einstein statistics, and the structure is frozen at every temperature. Anharmonicity, the long free paths of sound waves, any electrons' heat and a film's interfaces are left out.", "known_error": "It usually reads low, and it failed its check on films. For about 55 bulk oxide glasses at room temperature, it gave a median 0.8 of the measured value, and 0.65 to 1.1 for eight in ten. About a quarter of those were measured as diffusivities, which we multiplied by our own heat capacities. For 19 oxide and nitride films the median was 0.8 too, but that range was 0.5 to 1.6, and it predicted the changes between one laboratory's films no better than assuming none. In–Zn and In–Ga–Zn oxides read 0.45 to 0.75, and no oxide of Hf or Zr could be checked. Other temperatures are nearly unchecked, and the cold values can be much lower still, as Si₃N₄'s was at 100 K.", "numerical_tests": "In tests on three to fourteen oxide cells each, other k-points, a higher cutoff or HSE06 moved the value at 300 K by under 2%. Twice the atoms moved Al₂O₃'s by 2%, and SiO₂'s by −1 ± 8%. VASP's force constants, with our own sum, agreed within 3% in two cells.", "at_300_k_w_per_m_k": 0.81, "its_standard_error_over_the_cells": 0.02, "by_cell_at_300_k_w_per_m_k": {"1": 0.87, "2": 0.784, "3": 0.776, "4": 0.837, "5": 0.845, "6": 0.751}, "thermal_diffusivity_at_300_k_mm2_per_s": 0.328, "by_temperature_w_per_m_k": {"100 K": 0.355, "150 K": 0.513, "200 K": 0.64, "250 K": 0.738, "300 K": 0.81, "400 K": 0.905, "500 K": 0.96, "600 K": 0.993}}, "minimum_thermal_conductivity": {"method": "Cahill and Pohl's formula, for comparison, with the speeds of sound from Voigt's averages of VASP's r²SCAN+rVV10 elastic constants. For those a learned potential proposed how the ions follow a strain.", "known_error": "For about 75 oxides and nitrides, the value at 300 K was a median 1.0 times the measured one, and 0.7 to 1.6 for eight in ten. Such cells' Young's moduli average about a fifth under the measured ones, so the speeds are probably a tenth low.", "longitudinal_and_transverse_speeds_km_per_s": [5.36, 2.87], "at_300_k_w_per_m_k": 1.0, "at_high_temperature_w_per_m_k": 1.2}, "thermodynamics": {"method": "Our harmonic sums over the same r²SCAN+rVV10 modes of our DFT code, at constant volume.", "known_error": "They weren't checked against measurements. They leave out anharmonicity, expansion, the glass transition and the configurational entropy.", "heat_capacity_j_per_g_k": {"100 K": 0.127, "150 K": 0.196, "200 K": 0.255, "250 K": 0.301, "300 K": 0.336, "400 K": 0.383, "500 K": 0.41, "600 K": 0.427}, "vibrational_entropy_at_300_k_j_per_k_and_mole_of_atoms": 17.6, "zero_point_energy_mev_per_atom": 76.9}, "vibrations": {"method": "Our sums over the same harmonic r²SCAN+rVV10 modes and Allen–Feldman diffusivities of our DFT code, with the cells pooled. A participation ratio is 1 where all atoms share a mode's energy equally.", "known_error": "They weren't checked against measurements. In four cells of various glasses, VASP's wavenumbers agreed within about 5 cm⁻¹ (root mean square). So small a cell describes the lowest band poorly, and overstates a localised mode's participation ratio.", "columns": ["per cent of the modes", "their mean diffusivity in mm²/s", "per cent of the conductivity at 300 K", "their mean participation ratio at Γ", "per cent of the infrared intensity at Γ, by the Born charges of every cell"], "by_wavenumber_per_cm": {"0 to 50": [1.2, 0.914, 4.8, 0.13, 0.0], "50 to 100": [6.5, 0.467, 12.9, 0.18, 0.6], "100 to 150": [8.5, 0.345, 12.2, 0.21, 1.2], "150 to 200": [7.6, 0.313, 9.6, 0.3, 2.6], "200 to 250": [6.9, 0.295, 8.0, 0.37, 4.5], "250 to 300": [6.6, 0.311, 7.6, 0.38, 6.4], "300 to 350": [6.7, 0.323, 7.7, 0.37, 8.0], "350 to 400": [6.6, 0.321, 7.0, 0.39, 8.2], "400 to 450": [6.5, 0.311, 6.2, 0.36, 8.8], "450 to 500": [6.4, 0.288, 5.3, 0.34, 10.2], "500 to 550": [6.5, 0.281, 4.7, 0.32, 10.5], "550 to 600": [5.7, 0.274, 3.7, 0.31, 10.1], "600 to 650": [5.0, 0.287, 3.1, 0.29, 6.9], "650 to 700": [4.5, 0.262, 2.3, 0.27, 7.0], "700 to 750": [4.2, 0.277, 2.0, 0.27, 4.2], "750 to 800": [4.1, 0.246, 1.5, 0.22, 4.3], "800 to 850": [3.1, 0.227, 1.0, 0.19, 2.8], "850 to 900": [2.3, 0.173, 0.5, 0.1, 2.0], "900 to 950": [0.8, 0.103, 0.1, 0.05, 1.1], "950 to 1000": [0.3, 0.057, 0.0, 0.03, 0.5]}}, "dielectric_response": {"method": "Perturbation theory in r²SCAN+rVV10 by our DFT code, on a shifted 2×2×2 mesh, with the ions' part from the harmonic modes at Γ. One soft mode can dominate that part in a cell, so these are medians over every cell.", "known_error": "These weren't themselves checked against measurements. In 356 oxide cells both constants were a median 2% above those of a method in VASP, whose static constant erred by about 25% against measured oxides. That one was 1.6 to 1.8 times too high for five of nine films with much La or Zr, and only 0.4 to 0.6 of the four highest measured constants, those of Nb₂O₅, SrTa₂O₆, LaLuO₃ and a bismuth borate.", "electronic_dielectric_constant": 4.19, "static_dielectric_constant": 16.3, "mean_born_charges_e": {"Al": 2.94, "Hf": 4.7, "N": -2.81, "O": -2.32}}, "run_times": ["r²SCAN+rVV10 relaxation, perturbation theory with a field and Allen–Feldman sums in our DFT code, 6 runs (98 to 103 atoms): 422 to 692 s each on 16 vCPUs (AMD EPYC)."]}